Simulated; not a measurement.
{"formula": "Rb2NaTcF6", "space_group": "I4/mmm", "property": "refractive index and optical absorption", "method": {"name": "r²SCAN by independent particles, moved to HSE06's gap, without excitons, local fields, phonons or spin–orbit coupling", "program": "dft", "known_error": "We have no test on magnets, and in our tests on 54 other crystals with direct gaps over 1.2 eV, it missed the refractive index measured below the gap by 3% on average."}, "notes": ["The onsets share the error of HSE06's gap. In our one test on a magnet of a 4d or 5d metal HSE06's gap was about 2 eV wider than the measured one, and in 44 magnetic insulators of 3d metals it missed by 0.7 eV on average.", "The remaining notes are on the crystal's structure and ground state.", "r²SCAN can choose the wrong magnetic order, or give one to a crystal that really has none."], "caution": "Some of these results are doubtful; see the notes after them.", "values": {"refractive_index_at_long_wavelengths": 1.51, "electronic_permittivity": 2.28, "refractive_index_at_589_nm": 1.52, "birefringence_at_long_wavelengths": 0.004, "birefringence_at_589_nm": 0.004, "abbe_number": null, "onset_of_direct_absorption_at_1_per_μm_eV": 4.48, "onset_above_band_gap_eV": 1.83, "onset_of_direct_absorption_at_10_per_μm_eV": 8.29, "direct_absorption_at_589_nm_per_μm": 0, "efficiency_of_an_ideal_solar_cell_0.5_μm_thick_by_direct_absorption_percent": 0.0}, "structure": {"cell": {"a": 6.08, "c": 8.439}, "sites": [["Rb", "4d", 0, 0.5, 0.25], ["Na", "2a", 0, 0, 0], ["Tc", "2b", 0, 0, 0.5], ["F", "4e", 0, 0, 0.2656], ["F", "8h", 0.2614, 0.2614, 0]], "relaxed_in": "r²SCAN", "starting_structure": "a calculated one from the Alexandria database"}, "ground_state": {"method": "r²SCAN", "program": "dft", "energy_above_hull_meV_per_atom": 49, "magnetic_order": "antiferromagnetic", "kind_of_order_is_decided_in_this_method": false}, "notes_on_the_results": {"notes": ["Every transition is moved up by 1.78 eV, which makes the least direct gap 2.67 eV, as in HSE06. That is also its band gap, to within 0.02 eV.", "The transition across r²SCAN's least direct gap is forbidden or nearly so: its Kane energy 2|p|²/m is under 0.01 eV. No transition at that point up to 3.0 eV higher has a mean Kane energy of 1 eV.", "Direct absorption that is under 1 per μm, but can still matter in a thick piece, begins at the least direct gap of 2.67 eV.", "Up to 10 eV, the mean ε₂, smoothed by 0.1 eV, has peaks of 0.11 at 4.5 eV and 1.6 at 8.4 eV.", "The mean index rises by 0.0066 from 656 to 486 nm, for an Abbe number of 78.1, which doesn't count, since the crystal absorbs at or near those wavelengths.", "Sunlight (AM1.5G) offers 4.5 mA/cm² above the band gap of 2.65 eV, of which a film 500 nm thick on a mirror, with no reflection at its front, absorbs 0.0. With only the radiative loss of a perfect absorber with that gap, a film's efficiency would be 0.0%. That is as uncertain as the absorption near the edge.", "The shift exceeds the gap that it corrects, so the strength of the absorption near the edge is uncertain. Where that absorption is strong, the index is uncertain too, even at long wavelengths. In a magnet one shift for all transitions is crude, and those within an ion's own shell, which colour many such crystals, are missing.", "The remaining notes are on the crystal's structure and ground state.", "The magnetic order is undecided, since the lowest states are too close to rank with confidence.", "The gap depends on the order: in r²SCAN and on the same k-points, another state, with a net moment of 2.0 μB per formula unit, has a gap that is 0.08 eV narrower.", "Without a U, the gap in r²SCAN of a compound with moments on an open d shell can be several times too narrow."]}, "run_times": {"this_property": ["HSE06 single point with band energies (20 atoms, 32 k-points, bands at 1 k-point, spin-polarised): 36 s on 16 vCPUs (Intel Xeon).", "r²SCAN single point with independent-particle optics (20 atoms, 108 k-points, 159 bands, k·p interpolation between the k-points, spin-polarised): 2.1 min on 4 vCPUs (Intel Xeon).", "r²SCAN single point with independent-particle optics (20 atoms, 108 k-points, 1 k-point for the optics, 37 empty bands, spin-polarised): 22 s on 16 vCPUs (Intel Xeon).", "Together these used 24 vCPU-minutes."]}}